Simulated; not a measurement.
{"formula": "C11H8O4", "space_group": "P-1", "property": "spin–orbit splittings at the band edges", "method": {"name": "r²SCAN with spin–orbit coupling", "program": "dft", "known_error": "In our tests on 11 semiconductors with no atom heavier than tellurium, r²SCAN's split-off energies were typically 5% under the measured ones (in Carrier and Wei, arXiv:cond-mat/0403409), while its gaps are usually too narrow, and its spin splittings have had only one test against measurement (Sakano et al., arXiv:1205.3005)."}, "notes": ["The bands, and so the gap, were made self-consistent with spin–orbit coupling, with no atom moved.", "The crystal has an inversion, which with time reversal keeps every level twofold, so no band's spins are split.", "Coordinates of k are in the reciprocal axes of the conventional cell.", "The remaining notes are on the crystal's structure and ground state.", "In a crystal of molecules, the gap in r²SCAN+rVV10 was typically 35 to 45% narrower than by G₀W₀ in our tests."], "structure": {"cell": {"a": 3.776, "b": 9.553, "c": 12.932, "alpha": 110.91, "beta": 91.16, "gamma": 93.71}, "sites": [["C", "2i", 0.0055, 0.1616, 0.2601], ["C", "2i", 0.0405, 0.7816, 0.5295], ["C", "2i", 0.124, 0.8767, 0.6473], ["C", "2i", 0.2433, 0.4372, 0.6011], ["C", "2i", 0.2945, 0.661, 0.0937], ["C", "2i", 0.313, 0.0678, 0.8639], ["C", "2i", 0.3314, 0.0068, 0.6664], ["C", "2i", 0.3687, 0.7549, 0.202], ["C", "2i", 0.3943, 0.1601, 0.9732], ["C", "2i", 0.4105, 0.7042, 0.0066], ["C", "2i", 0.4294, 0.1074, 0.775], ["H", "2i", 0.0006, 0.481, 0.6397], ["H", "2i", 0.1423, 0.5546, 0.0766], ["H", "2i", 0.2714, 0.7268, 0.271], ["H", "2i", 0.2983, 0.1276, 0.0402], ["H", "2i", 0.3482, 0.6315, 0.9212], ["H", "2i", 0.364, 0.3722, 0.6446], ["H", "2i", 0.4263, 0.5289, 0.5997], ["H", "2i", 0.4211, 0.0347, 0.5965], ["O", "2i", 0.1122, 0.9374, 0.845], ["O", "2i", 0.1555, 0.8157, 0.4536], ["O", "2i", 0.1665, 0.343, 0.4863], ["O", "2i", 0.2057, 0.2662, 0.2616]], "relaxed_in": "r²SCAN+rVV10", "starting_structure": "a measured one from the Crystallography Open Database"}, "values": {"r²SCAN_gap_without_the_coupling_eV": 2.48, "r²SCAN_gap_with_the_coupling_eV": 2.48, "valence_top_at": "zone-boundary point k = (0.5, 0, 0)", "conduction_bottom_at": "Γ", "valence_spin_splitting_meV": 0, "valence_spin_splitting_coefficient_α_eV_Å": 0, "conduction_spin_splitting_meV": 0, "conduction_spin_splitting_coefficient_α_eV_Å": 0}, "ground_state": {"method": "r²SCAN+rVV10", "program": "dft", "energy_above_hull_meV_per_atom": 243, "magnetic_order": "none"}, "notes_on_the_results": {"notes": ["Without the coupling, neither edge is a threefold level that lies clear of the other bands, so no split-off energy is given.", "The remaining notes are on the crystal's structure and ground state.", "Its volume ends 6% smaller than in the measured structure from which it began. The calculation leaves out thermal and zero-point expansion."]}, "run_times": {"this_property": ["r²SCAN single point, 2 runs (46 atoms): 12 s (30 k-points) and 16 s (108 k-points) on 16 vCPUs (Intel Xeon).", "r²SCAN single point with band energies, 3 runs (46 atoms, 30 k-points): from 19 s (bands at 81 k-points) to 50 s (bands at 122 k-points) on 16 vCPUs (Intel Xeon), summing to 90 s.", "r²SCAN+SOC single point with band energies (46 atoms, 30 k-points, with a search for the band edges over many further k-points): 78 s on 16 vCPUs (Intel Xeon).", "Together these used 52 vCPU-minutes."]}}